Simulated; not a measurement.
{"series": "CH3CHO*, on the clean faces of conductors", "what_changes": "the face", "about": "These values are gathered from the members' own records, and the series may have further members that aren't given here. A pair of members is compared in the methods that have both. The methods disagree on it if two put it in opposite orders, each by more than any stated margin, and it's otherwise too close to tell if one is within that margin. Signs are counted likewise. A percentage is null where the mean size is within the margin. Agreement between methods doesn't show that they're right.", "quantities": [{"quantity": "the energy of CH3CHO(g) → CH3CHO*, in eV", "methods_and_checks": ["Plane-wave PAW DFT. rev-vdW-DF2 made the structures and vibrations, from starts that learned potentials proposed, and r²SCAN+rVV10, optB88-vdW and RPBE are single points on those structures. optB88-vdW is close kin to rev-vdW-DF2, so their agreement shows little, and RPBE has no dispersion, so it binds large fragments too weakly. A star marks what is adsorbed. Each fragment is alone in its cell on a clean face, where a film that grows is crowded and rough. Energies are electronic, with no zero-point energy unless they say so. Against 9 binding energies of H, O and small molecules on Ru, Rh and Ir, derived from measurements, the mean absolute error was 0.33 eV (29% of the mean size) in rev-vdW-DF2, 0.49 (43%) in r²SCAN+rVV10, 0.33 (29%) in optB88-vdW and 0.29 (25%) in RPBE. In rev-vdW-DF2, all of them were too strong. RPBE's error is mostly that of NH₃ and two alkanes, which it binds too weakly or not at all. In rev-vdW-DF2, 7 differences between them of over 0.2 eV (0.61 on average) were 25% off, and 100% had the right sign. So rev-vdW-DF2 missed our pass mark (0.2 eV and 25%, with differences under 50% off and 85% right in sign). Trends between faces are barely tested. No measured case had a halogen, a precursor or a large ligand, or was on Mo or a compound."], "members": [{"member": "Co(0001)", "rev-vdW-DF2": -0.97, "r²SCAN+rVV10": -1.27, "optB88-vdW": -0.97, "RPBE": 0.06}, {"member": "CoAl(110)", "rev-vdW-DF2": -1.52, "r²SCAN+rVV10": -1.87, "optB88-vdW": -1.44, "RPBE": -0.5}, {"member": "CoSi₂(110)", "rev-vdW-DF2": -1.73, "r²SCAN+rVV10": -1.94, "optB88-vdW": -1.84, "RPBE": -0.93}, {"member": "CoSi₂(111)", "rev-vdW-DF2": -1.06, "r²SCAN+rVV10": -1.29, "optB88-vdW": -1.09, "RPBE": -0.19}, {"member": "CsCl-type RuSi(110)", "rev-vdW-DF2": -0.74, "r²SCAN+rVV10": -0.81, "optB88-vdW": -0.85, "RPBE": 0.07}, {"member": "Cu(111)", "rev-vdW-DF2": -0.36, "r²SCAN+rVV10": -0.53, "optB88-vdW": -0.41, "RPBE": 0.14}, {"member": "Ir(100)", "note": "In DFT 1 of its 4 starts didn't stay whole, and the lowest of those became CH3CO* + H*, so this minimum may be a high and short-lived one, whose energy is no guide to how strongly the face binds it.", "rev-vdW-DF2": -1.17, "r²SCAN+rVV10": -1.4, "optB88-vdW": -1.16, "RPBE": -0.26}, {"member": "Ir(111)", "rev-vdW-DF2": -0.92, "r²SCAN+rVV10": -1.19, "optB88-vdW": -0.9, "RPBE": 0.11}, {"member": "Ir(211)", "rev-vdW-DF2": -1.67, "r²SCAN+rVV10": -1.92, "optB88-vdW": -1.65, "RPBE": -0.84}, {"member": "IrSi(011)", "rev-vdW-DF2": -1.67, "r²SCAN+rVV10": -1.98, "optB88-vdW": -1.64, "RPBE": -0.79}, {"member": "Mo(110)", "rev-vdW-DF2": -2.13, "r²SCAN+rVV10": -2.4, "optB88-vdW": -2.1, "RPBE": -1.13}, {"member": "Ni(111)", "rev-vdW-DF2": -0.87, "r²SCAN+rVV10": -1.16, "optB88-vdW": -0.9, "RPBE": 0.13}, {"member": "NiAl(100)", "rev-vdW-DF2": -2.47, "r²SCAN+rVV10": -2.68, "optB88-vdW": -2.59, "RPBE": -1.64}, {"member": "NiSi(111)", "rev-vdW-DF2": -2.02, "r²SCAN+rVV10": -2.28, "optB88-vdW": -2.07, "RPBE": -1.24}, {"member": "Pt(111)", "rev-vdW-DF2": -0.59, "r²SCAN+rVV10": -0.92, "optB88-vdW": -0.57, "RPBE": 0.46}, {"member": "Rh(111)", "note": "In DFT 1 of its 5 starts didn't stay whole, and the lowest of those became CH3CO* + H*, so this minimum may be a high and short-lived one, whose energy is no guide to how strongly the face binds it.", "rev-vdW-DF2": -1.0, "r²SCAN+rVV10": -1.28, "optB88-vdW": -1.0, "RPBE": 0.02}, {"member": "RhAl(110)", "rev-vdW-DF2": -1.04, "r²SCAN+rVV10": -1.2, "optB88-vdW": -1.07, "RPBE": -0.09}, {"member": "Ru(0001)", "rev-vdW-DF2": -1.22, "r²SCAN+rVV10": -1.44, "optB88-vdW": -1.21, "RPBE": -0.2}, {"member": "Ru(10-15)", "rev-vdW-DF2": -1.77, "r²SCAN+rVV10": -2.07, "optB88-vdW": -1.71, "RPBE": -0.88}, {"member": "RuAl(100)", "rev-vdW-DF2": -1.68, "r²SCAN+rVV10": -1.59, "optB88-vdW": -1.81, "RPBE": -1.03}, {"member": "RuAl(110)", "rev-vdW-DF2": -1.54, "r²SCAN+rVV10": -1.81, "optB88-vdW": -1.47, "RPBE": -0.54}, {"member": "W(110)", "rev-vdW-DF2": -2.22, "r²SCAN+rVV10": -2.58, "optB88-vdW": -2.15, "RPBE": -1.23}, {"member": "δ-Ni₂Si(100)", "rev-vdW-DF2": -0.94, "r²SCAN+rVV10": -1.1, "optB88-vdW": -0.97, "RPBE": -0.34}, {"member": "η₂-CuAl(001)", "rev-vdW-DF2": -1.95, "r²SCAN+rVV10": -1.96, "optB88-vdW": -2.1, "RPBE": -1.22}], "agreement": {"margin": 0.05, "all methods but RPBE": {"on_each_member's_sign": {"agree": 24, "disagree": 0}, "on_each_pair's_order": {"agree": 237, "disagree": 12, "too_close_to_tell": 27}}, "all methods": {"on_each_member's_sign": {"agree": 17, "disagree": 6, "too_close_to_tell": 1}, "on_each_pair's_order": {"agree": 225, "disagree": 23, "too_close_to_tell": 28}}, "r²SCAN+rVV10 against rev-vdW-DF2": {"on_each_member's_sign": {"agree": 24, "disagree": 0}, "on_each_pair's_order": {"agree": 246, "disagree": 6, "too_close_to_tell": 24}, "mean_difference": -0.226, "mean_absolute_difference_as_percent_of_the_mean_size": 16.8, "mean_absolute_difference_in_changes_between_members_as_percent_of_their_mean_size": 17.4}, "optB88-vdW against rev-vdW-DF2": {"on_each_member's_sign": {"agree": 24, "disagree": 0}, "on_each_pair's_order": {"agree": 253, "disagree": 1, "too_close_to_tell": 22}, "mean_difference": -0.0175, "mean_absolute_difference_as_percent_of_the_mean_size": 3.8, "mean_absolute_difference_in_changes_between_members_as_percent_of_their_mean_size": 11.8}, "RPBE against rev-vdW-DF2": {"on_each_member's_sign": {"agree": 17, "disagree": 6, "too_close_to_tell": 1}, "on_each_pair's_order": {"agree": 242, "disagree": 10, "too_close_to_tell": 24}, "mean_difference": 0.883, "mean_absolute_difference_as_percent_of_the_mean_size": 63.7, "mean_absolute_difference_in_changes_between_members_as_percent_of_their_mean_size": 25.8}}}]}